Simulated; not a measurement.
{"formula": "B2CS", "space_group": "I-42d", "property": "point defect", "of": {"defect": "N on S's site"}, "method": {"name": "r²SCAN supercell at one k-point, searched from several starting structures in PBEsol, corrected for its size, and set against HSE06's band edges", "program": "VASP 6.6.1, with our DFT code for the band edges and the permittivity, and pydefect 0.10.1 for the correction", "known_error": "Twenty-four acceptors' levels were 0.26 eV from measured ones on average, and mostly too deep; formation energies were 0.5 eV off for Schottky and Frenkel pairs, nearly all in halides, and a like calculation of neutral oxygen vacancies was 0.8 eV off."}, "notes": ["Charges from +1 to −1 were calculated, in a supercell of 96 atoms whose images lie 9.7 Å apart. There, at one mean-value k-point, away from Γ, VASP relaxed eight defect structures with PBEsol, and then, with r²SCAN, the best at each charge that the defect held. A relaxation stops, often at its first step in the second functional, once it is predicted to gain under 4 meV more in the first or 8 meV in the second, and that gain is counted. One that runs out of steps may have up to 50 meV left. The size correction (after Kumagai and Oba) uses a static permittivity of 8.2 to 9.3 by axis.", "Only the nearest neighbours are listed, so longer bonds may be left out.", "The remaining notes are on the crystal's structure and ground state.", "The gap in r²SCAN is typically 20 to 30% too narrow, by our tests."], "caution": "Some of these results are doubtful; see the notes after them.", "values": {"host_band_gap_eV": 2.22, "stable_charges": [0, -1], "transition_levels": [{"charges": "0/-1", "above_valence_band_eV": 0.07, "below_conduction_band_eV": 2.15, "kind": "shallow acceptor"}], "formation_energy_with_fermi_level_at_valence_band_top_eV": {"0": 2.59, "-1": 2.66}, "formation_energy_with_fermi_level_in_mid_gap_eV": 1.55, "growth_for_these_energies": {"favours_the_defect": "most", "chemical_potentials_from_elements_at_0_K_eV": {"N": -2.51, "S": -0.71}, "in_equilibrium_with": ["the phases into which the crystal would decompose, in its place", "solid BS from our own calculations", "solid BN from the Materials Project"]}}, "structure": {"cell": {"a": 4.149, "c": 8.201}, "sites": [["B", "8d", 0.1853, 0.25, 0.125], ["C", "4a", 0, 0, 0], ["S", "4b", 0, 0, 0.5]], "relaxed_in": "r²SCAN", "starting_structure": "a calculated one from the Alexandria database"}, "ground_state": {"method": "r²SCAN", "program": "our DFT code", "energy_above_hull_meV_per_atom": 75, "magnetic_order": "none"}, "notes_on_the_results": {"notes": ["Aligned by the mean electrostatic potential, HSE06's valence-band top lies 0.47 eV below r²SCAN's, and its conduction-band bottom 0.12 eV above r²SCAN's, whose gap is 1.63 eV with the supercell's settings. Unless it is said below, a deep level stays put while those edges move, so its depth changes by that edge's shift.", "The level (0/−1) is shallow: no deeper state of its hole was found by a search that began in PBEsol, and a hydrogen-like model with a calculated band mass of 0.42 free-electron masses binds it by roughly 0.072 eV.", "At a charge of −1, it has 4 B at 1.70 Å, where S had 4 B at 1.96 Å.", "These energies put the crystal 75 meV per atom above its competing phases of other formulas, so it is taken as level with them, which narrows the chemical potentials' range or fixes them.", "N₂ is taken as no richer than at 1000 K and 1 bar, and all else is at 0 K. No growth is in equilibrium with so unstable a crystal. Its own atoms' chemical potentials are on average 0.07 eV higher than those that are used, and one element's may be many times that, which would shift the formation energies, but not the levels."]}, "run_times": {"this_property": ["Our DFT code, r²SCAN single point (8 atoms, 128 k-points): 4 s on 4 vCPUs (Intel Xeon).", "Our DFT code, HSE06 single point with band energies (8 atoms, 147 k-points, bands at 1 k-point): 2.6 min on 16 vCPUs (Intel Xeon).", "Our DFT code, r²SCAN single point with band energies (8 atoms, 245 k-points, bands at 4 k-points): 5 s on 4 vCPUs (Intel Xeon).", "Our DFT code, r²SCAN DFPT Γ-point phonons, permittivity and Born charges with their ground state (8 atoms, 200 k-points, 11×11×11 k-mesh for the density and further k-points of its own for the field's response): 18 s on 16 vCPUs (AMD EPYC).", "pydefect, finite-size charge corrections, 7 runs: 2 to 3 s each on 4 vCPUs (AMD EPYC), summing to 17 s.", "Its runs, timed or not, include those on the perfect crystal, and any on an element, but not those behind its hull of competing phases."]}}